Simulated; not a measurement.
{"formula": "VOCl", "space_group": "Pmmn", "property": "the paramagnet's gap, local moments and mass enhancement, from its d electrons' repulsion", "method": {"name": "DFT+DMFT, starting from the crystal as relaxed in r²SCAN+U+rVV10 (U = 1 eV on V)", "program": "w2dynamics 1.1.5; Quantum ESPRESSO 7.5; TRIQS 4.0.2", "settings": {"double_counting": "following", "bands": "pbesol", "kelvin": 600, "anion_u": true}, "run_in": "PBEsol+DMFT at 600 K", "by_quantity": ["band gap: PBEsol+DMFT at 600 K, paramagnetic"], "in_general": "Dynamical mean-field theory solves open d shells' density–density repulsion by quantum Monte Carlo, without magnetic order, spin–orbit coupling or correlations between atoms. It starts from DFT, with a fixed U lowering anions' p levels. U is from linear response (±0.5 eV), and J 70% of the atom's. Gaps are mostly within 1 eV of measurement (Fe₂O₃'s is nearly doubled), γ within about threefold. Some Mott insulators stay metallic. This calculation starts from PBEsol's bands. In our tests its gaps on r²SCAN's and PBEsol's bands differed by up to about 0.8 eV, either way. On r²SCAN's its γ was lower in 9 of 10 metals, typically by 15%, and so further below measurement in 8. On r²SCAN's bands over a third of the high-spin oxides of Mn, Fe and Co didn't settle, and so got no values. On PBEsol's, the fluoride MnF₂'s gap is 2 to 4 eV too narrow. Quantum ESPRESSO gives the bands and U. TRIQS gives the orbitals and lattice sums, and w2dynamics the Monte Carlo, which TRIQS repeats. Our own scripts run the loop, fit the self-energy, and derive gaps, masses and γ.", "caveats": ["A broad band may give none, though it holds many states. The gap is found from a self-energy that is continued from imaginary frequencies, so gaps that differ by under about 0.4 eV may differ only by noise.", "Hund's coupling, the double counting and the use of a U on anions were chosen here to suit measured gaps, masses and heat capacities, perhaps including this crystal's."]}, "values": {"paramagnet's_state_by_DMFT_(insulator_semimetal_bad_metal_damped_metal_or_Fermi_liquid)": "insulator", "paramagnet's_gap_by_DMFT_in_eV": 1.3, "magnetic_ions'_share_of_the_states_at_the_poorer_edge_of_the_gap_by_DMFT_taken_as_0_if_there_is_no_gap_or_a_wide_band_sets_it_in_%": 86, "mass_enhancement_by_DMFT": null, "electronic_heat_capacity_coefficient_γ_by_DMFT_per_formula_unit_in_mJ/(mol_K²)": null, "paramagnet's_largest_lasting_local_moment_along_one_axis_by_DMFT_in_μB": 2.0, "largest_instantaneous_local_moment_along_one_axis_by_DMFT_in_μB": 2.17}, "structure": {"origin_choice": 2, "cell": {"a": 3.31, "b": 3.753, "c": 7.917}, "sites": [["V", "2a", 0.25, 0.25, 0.1166], ["O", "2b", 0.25, 0.75, 0.0457], ["Cl", "2b", 0.25, 0.75, 0.6687]], "relaxed_in": "r²SCAN+U+rVV10 (U = 1 eV on V)", "starting_structure": "a measured one from the Crystallography Open Database"}, "notes_on_the_results": {"notes": ["DFT+DMFT of the paramagnet at 600 K, by w2dynamics and TRIQS on Quantum ESPRESSO's PBEsol bands without spin. The p levels are lowered by a fixed U, from linear response in other compounds: 4 eV on Cl and 8 eV on O. The d shells have U from linear response and J at 70% of the free atom's: 5.6 and 0.64 eV for V. A first loop didn't settle, and this is a second with other random numbers.", "The paramagnet is an insulator, with a gap of 1.3 eV, where the bands have none. In their nearest 0.5 eV, the main bodies of states are 86% V d on the filled side and 92% V d on the empty one.", "V's d shell holds 2.87 electrons with its share of the bonds (3.14 in the bands), and that number fluctuates by ±0.76. Electrons in each orbital, lowest level first (x lies along a, and z at right angles to a and b): mixed 1.04; dxy 1.05; dyz 0.17; dxz 0.30; mixed 0.32.", "V's moment is 2.17 μB at any instant, as a root mean square along one axis, and 1.97 μB of that lasts rather than being screened. Its d states peak at about −0.9, +1.4 and +2.4 eV from the middle of the gap. Peaks that lie over 1 eV away are rough, and may merge. A broad band may give none, though it holds many states. The gap is found from a self-energy that is continued from imaginary frequencies, so gaps that differ by under about 0.4 eV may differ only by noise."]}, "run_times": {"this_calculation": ["Quantum ESPRESSO, DFPT@PBEsol linear-response Hubbard U with its ground state (6 atoms, 1 perturbed atom, coarse k- and q-meshes): 1.9 min on 16 vCPUs (Intel Xeon)."]}}